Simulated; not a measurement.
{"formula": "TiNiRhCu", "space_group": "Pmmm", "property": "relaxed structure and formation energy", "method": {"name": "r²SCAN", "program": "dft", "known_error": "On alloys and other crystals with few anions or none in our tests, it missed measured formation enthalpies by 0.05 eV per atom and volumes by 1.5% on average. Its competing phases and elements may have used any of our builds. Put on one zero, their energies agreed within 0.13 meV per atom in nine of ten, but about one magnetic run in fifty ended in another state."}, "notes": ["A learned potential took the relaxation's first steps, and DFT finished it. No distortion of lower symmetry was looked for, except any that an order of spins or orbitals brings, so the crystal may be unstable against one.", "The hull is built from a list of measured and predicted phases of these elements, in the same method. Most of those were relaxed by a learned potential and then loosely by DFT, which in a few left the potential's cell as it was.", "In our tests the cohesive energies of 22 transition metals missed by 0.4 eV per atom on average, and a compound carries its elements' errors in proportion.", "The states at the Fermi level are averaged over about 0.1 eV.", "The formation energy is relative to ω-Ti (lower in r²SCAN than its usual form), ferromagnetic fcc Ni, fcc Rh and fcc Cu.", "Our list of phases has no other structure of this formula, so none was compared."], "structure": {"cell": {"a": 3.458, "b": 3.734, "c": 3.903}, "sites": [["Ti", "1a", 0, 0, 0], ["Ni", "1d", 0.5, 0, 0.5], ["Rh", "1f", 0.5, 0.5, 0], ["Cu", "1g", 0, 0.5, 0.5]], "relaxed_in": "r²SCAN", "before_relaxation": {"source": "a calculated one from the Alexandria database", "space_group": "Pmmm", "cell": {"a": 3.508, "b": 3.757, "c": 3.949}, "sites": [["Ti", "1a", 0, 0, 0], ["Ni", "1d", 0.5, 0, 0.5], ["Rh", "1f", 0.5, 0.5, 0], ["Cu", "1g", 0, 0.5, 0.5]]}}, "values": {"formation_energy_eV_per_atom": -0.495, "energy_above_hull_meV_per_atom": 23, "cohesive_energy_eV_per_atom": 5.16, "band_gap_eV": 0.0, "states_at_fermi_level_per_eV_per_atom": 0.21, "unenhanced_sommerfeld_coefficient_mJ_per_K2_per_mol_of_atoms": 0.49, "density_g_per_cm3": 9.0, "volume_Å3_per_atom": 12.6, "magnetic_order": "none", "dimensions_of_bonding": 3, "is_polar": false, "nearest_neighbours_Å": {"Ni–Cu": 2.54, "Ti–Rh": 2.54}, "neighbours": {"Ti": "4 Rh at 2.54 Å, 4 Ni at 2.61 Å and 4 Cu at 2.70 Å [cuboctahedron]", "Ni": "4 Cu at 2.54 Å, 4 Ti at 2.61 Å and 4 Rh at 2.70 Å [cuboctahedron]", "Rh": "4 Ti at 2.54 Å, 4 Cu at 2.61 Å and 4 Ni at 2.70 Å [cuboctahedron]", "Cu": "4 Ni at 2.54 Å, 4 Rh at 2.61 Å and 4 Ti at 2.70 Å [cuboctahedron]"}, "shortest_distances_of_other_pairs_Å": {"Ti–Ti": 3.46, "Ni–Ni": 3.46, "Rh–Rh": 3.46, "Cu–Cu": 3.46}, "lowest_mixture_of_other_formulas": [{"formula": "Ti2Rh3Cu", "space_group": "P-3m1", "share_of_atoms": 0.5, "formation_energy_eV_per_atom": -0.725, "structure_is_from": "Alexandria"}, {"formula": "TiNi3", "space_group": "P6_3/mmc", "share_of_atoms": 0.333, "formation_energy_eV_per_atom": -0.465, "structure_is_from": "the Materials Project"}, {"formula": "Cu", "share_of_atoms": 0.167}], "energy_above_that_mixture_meV_per_atom": 23}, "notes_on_the_results": {"notes": ["No lower state came from starting with parallel spins.", "Its electrons could fill whole bands, but these overlap the next by at least 1.53 eV."]}, "run_times": {"relaxation_and_ground_state": ["The learned potential PET-OMat, first guess at the structure, which DFT may not use (4 atoms): 10 s on 4 vCPUs (AMD EPYC).", "r²SCAN single point, 4 runs (4 atoms): from 8 s (640 k-points, light settings) to 11 s (640 k-points, spin-polarised, light settings) on 4 vCPUs (AMD EPYC), summing to 38 s.", "r²SCAN relaxation (4 atoms, 720 k-points, 6 steps): 17 s on 4 vCPUs (AMD EPYC).", "r²SCAN relaxation (4 atoms, 4,056 k-points, 5 steps): 23 s on 16 vCPUs (AMD EPYC).", "r²SCAN single point with band energies (4 atoms, 864 k-points, bands at 660 k-points): 16 s on 4 vCPUs (AMD EPYC).", "Together these used 12 vCPU-minutes."]}}